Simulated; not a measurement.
{"series": "Crystals in Pm-3m with 1 Zn and 1 X in the primitive cell (further candidates)", "what_changes": "the element X, and at times its site or the structure's type", "about": "These values are gathered from the members' own records, and the series may have further members that aren't given here. A pair of members is compared in the methods that have both. The methods disagree on it if two put it in opposite orders, each by more than any stated margin, and it's otherwise too close to tell if one is within that margin. Signs are counted likewise. A percentage is null where the mean size is within the margin. Agreement between methods doesn't show that they're right.", "quantities": [{"quantity": "the mean ρλ at 295 K, in 1e-16 Ω m²", "methods_and_checks": ["Plane-wave PAW DFT, on perfect crystals, each at its functional's own 0 K lattice."], "members": [{"member": "CuZn (space group Pm-3m)", "r²SCAN": 7.13, "PBEsol": 7.05, "RPBE": 7.4, "r²SCAN with spin–orbit coupling": 7.12, "LAK": 7.19, "TASK": 7.15, "HSE06": 7.12}, {"member": "RhZn (space group Pm-3m)", "note": "In HSE06 the program warned of a possible lower state, with a gap or unpaired spins, though true metals can get that warning too. A search of the primitive cell found none.", "r²SCAN": 7.36, "PBEsol": 7.2, "RPBE": 7.59, "r²SCAN with spin–orbit coupling": 7.31, "LAK": 7.36, "TASK": 7.33, "HSE06": 7.32}, {"member": "AgZn (space group Pm-3m)", "r²SCAN": 8.14, "PBEsol": 8.02, "RPBE": 8.48, "r²SCAN with spin–orbit coupling": 8.16, "LAK": 8.22, "TASK": 8.11, "HSE06": 8.18}, {"member": "AuZn (space group Pm-3m)", "note": "In r²SCAN and r²SCAN with spin–orbit coupling the program warned that its phonons hadn't converged with their meshes. Its lattice has imaginary harmonic phonons at 295 K in PBEsol, RPBE and r²SCAN with spin–orbit coupling, of up to 1.6i meV. Whether the real crystal keeps this structure wasn't calculated.", "r²SCAN": 8.29, "PBEsol": 8.16, "RPBE": 8.49, "r²SCAN with spin–orbit coupling": 8.39, "LAK": 8.3, "TASK": 8.33, "HSE06": 8.32}], "agreement": {"margin": 0.05, "all methods": {"on_each_member's_sign": {"agree": 4, "disagree": 0}, "on_each_pair's_order": {"agree": 5, "disagree": 0, "too_close_to_tell": 1}}, "PBEsol against r²SCAN": {"on_each_member's_sign": {"agree": 4, "disagree": 0}, "on_each_pair's_order": {"agree": 6, "disagree": 0}, "mean_difference": -0.123, "mean_absolute_difference_as_percent_of_the_mean_size": 1.6, "mean_absolute_difference_in_changes_between_members_as_percent_of_their_mean_size": 5.9}, "RPBE against r²SCAN": {"on_each_member's_sign": {"agree": 4, "disagree": 0}, "on_each_pair's_order": {"agree": 5, "disagree": 0, "too_close_to_tell": 1}, "mean_difference": 0.26, "mean_absolute_difference_as_percent_of_the_mean_size": 3.4, "mean_absolute_difference_in_changes_between_members_as_percent_of_their_mean_size": 10.8}, "r²SCAN with spin–orbit coupling against r²SCAN": {"on_each_member's_sign": {"agree": 4, "disagree": 0}, "on_each_pair's_order": {"agree": 6, "disagree": 0}, "mean_difference": 0.015, "mean_absolute_difference_as_percent_of_the_mean_size": 0.6, "mean_absolute_difference_in_changes_between_members_as_percent_of_their_mean_size": 11.3}, "LAK against r²SCAN": {"on_each_member's_sign": {"agree": 4, "disagree": 0}, "on_each_pair's_order": {"agree": 6, "disagree": 0}, "mean_difference": 0.0375, "mean_absolute_difference_as_percent_of_the_mean_size": 0.5, "mean_absolute_difference_in_changes_between_members_as_percent_of_their_mean_size": 6.8}, "TASK against r²SCAN": {"on_each_member's_sign": {"agree": 4, "disagree": 0}, "on_each_pair's_order": {"agree": 6, "disagree": 0}, "mean_difference": 0.0, "mean_absolute_difference_as_percent_of_the_mean_size": 0.4, "mean_absolute_difference_in_changes_between_members_as_percent_of_their_mean_size": 6.1}, "HSE06 against r²SCAN": {"on_each_member's_sign": {"agree": 4, "disagree": 0}, "on_each_pair's_order": {"agree": 6, "disagree": 0}, "mean_difference": 0.005, "mean_absolute_difference_as_percent_of_the_mean_size": 0.4, "mean_absolute_difference_in_changes_between_members_as_percent_of_their_mean_size": 6.6}}}, {"quantity": "the bulk's mean phonon-limited resistivity at 295 K, in µΩ cm", "methods_and_checks": ["Plane-wave PAW DFT, on perfect crystals, each at its functional's own 0 K lattice. The linearised Boltzmann equation was solved with harmonic phonons and their couplings from density-functional perturbation theory. It leaves out thermal expansion, anharmonicity, defects, and scattering by other electrons or by spins. A mean resistivity is that of the mean conductivity. A mean free path is the Fermi surface's ρλ over the resistivity, unless it's weighted by the current. This method missed its lab check. At room temperature the main method differed from the measured phonon-limited resistivities of 10 compounds by a factor of 1.6 on average (7 too low). Studies of one compound can differ by 70%. It differed from 16 less certain values, most of which include defects' resistance, by a factor of 1.9 on average (15 too low)."], "members": [{"member": "CuZn (space group Pm-3m)", "r²SCAN": 3.87, "PBEsol": 4.16, "RPBE": 4.97}, {"member": "RhZn (space group Pm-3m)", "r²SCAN": 4.45, "PBEsol": 5.03, "RPBE": 5.62, "r²SCAN with spin–orbit coupling": 5.04}, {"member": "AgZn (space group Pm-3m)", "r²SCAN": 5.37, "PBEsol": 5.23, "RPBE": 7.18, "r²SCAN with spin–orbit coupling": 5.45}, {"member": "AuZn (space group Pm-3m)", "note": "In r²SCAN and r²SCAN with spin–orbit coupling the program warned that its phonons hadn't converged with their meshes. Its lattice has imaginary harmonic phonons at 295 K in PBEsol, RPBE and r²SCAN with spin–orbit coupling, of up to 1.6i meV. Whether the real crystal keeps this structure wasn't calculated.", "r²SCAN": 10.5}], "agreement": {"margin": 0.05, "all methods": {"on_each_member's_sign": {"agree": 3, "disagree": 0}, "on_each_pair's_order": {"agree": 3, "disagree": 0}}, "PBEsol against r²SCAN": {"on_each_member's_sign": {"agree": 3, "disagree": 0}, "on_each_pair's_order": {"agree": 3, "disagree": 0}, "mean_difference": 0.243, "mean_absolute_difference_as_percent_of_the_mean_size": 7.4, "mean_absolute_difference_in_changes_between_members_as_percent_of_their_mean_size": 48.0}, "RPBE against r²SCAN": {"on_each_member's_sign": {"agree": 3, "disagree": 0}, "on_each_pair's_order": {"agree": 3, "disagree": 0}, "mean_difference": 1.36, "mean_absolute_difference_as_percent_of_the_mean_size": 29.8, "mean_absolute_difference_in_changes_between_members_as_percent_of_their_mean_size": 47.3}, "r²SCAN with spin–orbit coupling against r²SCAN": {"on_each_member's_sign": {"agree": 2, "disagree": 0}, "on_each_pair's_order": {"agree": 1, "disagree": 0}, "mean_difference": 0.335, "mean_absolute_difference_as_percent_of_the_mean_size": 6.8, "mean_absolute_difference_in_changes_between_members_as_percent_of_their_mean_size": 55.4}}}, {"quantity": "the mean resistivity of a 10 nm square line with diffuse walls at 295 K, in µΩ cm", "methods_and_checks": ["Plane-wave PAW DFT, on perfect crystals, each at its functional's own 0 K lattice. Each film or square line is a flawless single crystal at 295 K, with the bulk's bands, and with walls that are assumed to scatter every electron diffusely. Grain boundaries, liners, surface states and confinement are left out, so the narrowest widths only show that model's limit. It's solved in the relaxation-time approximation, in which each state takes the transport time of the nearest patch of the Fermi surface in the bulk's full Boltzmann solution for scattering by phonons. A mean is over 192 evenly spread orientations, as for long grains in series. This model passed its lab check on elemental metals' films. With diffuse faces the main method differed from 16 measured rises in resistivity of thin single-crystal films, of 6 elemental metals and nearly all from one laboratory, by 39% on average (12 too low), where our limit for passing is 50%, and gave about half of the one magnet's. It differed from 12 less certain values by a factor of 1.5 on average. An earlier study of this model missed a stricter limit on more films. Lines are unchecked. No compound has a firm check."], "members": [{"member": "CuZn (space group Pm-3m)", "r²SCAN": 10.8, "PBEsol": 11.0, "RPBE": 12.2}, {"member": "RhZn (space group Pm-3m)", "r²SCAN": 11.6, "PBEsol": 12.1, "RPBE": 13.0, "r²SCAN with spin–orbit coupling": 12.2}, {"member": "AgZn (space group Pm-3m)", "r²SCAN": 13.3, "PBEsol": 13.0, "RPBE": 15.3, "r²SCAN with spin–orbit coupling": 13.4}, {"member": "AuZn (space group Pm-3m)", "note": "In r²SCAN and r²SCAN with spin–orbit coupling the program warned that its phonons hadn't converged with their meshes. Its lattice has imaginary harmonic phonons at 295 K in PBEsol, RPBE and r²SCAN with spin–orbit coupling, of up to 1.6i meV. Whether the real crystal keeps this structure wasn't calculated.", "r²SCAN": 18.7}], "agreement": {"margin": 0.2, "all methods": {"on_each_member's_sign": {"agree": 3, "disagree": 0}, "on_each_pair's_order": {"agree": 3, "disagree": 0}}, "PBEsol against r²SCAN": {"on_each_member's_sign": {"agree": 3, "disagree": 0}, "on_each_pair's_order": {"agree": 3, "disagree": 0}, "mean_difference": 0.133, "mean_absolute_difference_as_percent_of_the_mean_size": 2.8, "mean_absolute_difference_in_changes_between_members_as_percent_of_their_mean_size": 32.0}, "RPBE against r²SCAN": {"on_each_member's_sign": {"agree": 3, "disagree": 0}, "on_each_pair's_order": {"agree": 3, "disagree": 0}, "mean_difference": 1.6, "mean_absolute_difference_as_percent_of_the_mean_size": 13.4, "mean_absolute_difference_in_changes_between_members_as_percent_of_their_mean_size": 24.0}, "r²SCAN with spin–orbit coupling against r²SCAN": {"on_each_member's_sign": {"agree": 2, "disagree": 0}, "on_each_pair's_order": {"agree": 1, "disagree": 0}, "mean_difference": 0.35, "mean_absolute_difference_as_percent_of_the_mean_size": 2.8, "mean_absolute_difference_in_changes_between_members_as_percent_of_their_mean_size": 29.4}}}]}